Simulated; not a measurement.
{"formula": "C2H5FeN2O3S", "space_group": "C2/c", "property": "magnetic ground state among collinear orders", "method": {"name": "r²SCAN+rVV10", "program": "dft", "known_error": "On insulators without a U in our tests, it told rightly whether a magnet has a net moment or is an antiferromagnet in 124 of 135, missed measured ordered moments by 0.4 μB on average, and gave an order to 9 of 22 that really have none. Its competing phases and elements may have used any of our builds. Put on one zero, their energies agreed within 0.13 meV per atom in nine of ten, but about one magnetic run in fifty ended in another state."}, "notes": ["The moments are spins alone, and a site's is that within a sphere whose radius is about 0.4 of its atom's shortest bond.", "A label such as O1 counts that element's sites, in the structure's order.", "Without a U, the gap in r²SCAN+rVV10 of a compound with moments on an open d shell can be several times too narrow."], "caution": "Some of these results are doubtful; see the notes after them.", "structure": {"cell": {"a": 16.413, "b": 4.968, "c": 14.618, "beta": 95.9}, "sites": [["Fe", "8f", 0.0639, 0.0095, 0.0641], ["C", "8f", 0.1108, 0.1342, 0.8517], ["C", "8f", 0.189, 0.2998, 0.8586], ["O", "8f", 0.0789, 0.3686, 0.2122], ["O", "8f", 0.201, 0.3265, 0.5713], ["O", "8f", 0.2343, 0.2347, 0.7839], ["N", "8f", 0.0661, 0.2258, 0.1492], ["N", "8f", 0.1418, 0.1961, 0.5603], ["H", "8f", 0.0766, 0.1664, 0.7845], ["H", "8f", 0.123, 0.0801, 0.3613], ["H", "8f", 0.1738, 0.514, 0.8566], ["H", "8f", 0.2259, 0.2595, 0.9239], ["H", "8f", 0.2464, 0.4035, 0.7532], ["S", "8f", 0.0455, 0.2543, 0.9369]], "relaxed_in": "r²SCAN+rVV10", "starting_structure": "a measured one from the Crystallography Open Database"}, "values": {"magnetic_order": "antiferromagnetic", "kind_of_order_is_decided_in_this_method": true, "net_moment_μB_per_formula_unit": 0.0, "site_moments_μB": {"Fe": [0.96, -0.96], "O1": [0.09, -0.09], "O2": [0.09, -0.09], "N1": [0.08, -0.08], "N2": [0.08, -0.08]}, "list_of_orders": [{"order": "the ground state's order (spins opposed in all of the Fe–Fe pairs at 2.67 Å, none at 4.97 Å, all at 6.02 Å and all at 6.99 Å)", "energy_meV_per_magnetic_atom": -24}, {"order": "spins opposed in all of the Fe–Fe pairs at 2.67 Å, none at 4.97 Å, all at 6.02 Å and none at 6.99 Å", "energy_meV_per_magnetic_atom": -24}, {"order": "spins opposed in all of the Fe–Fe pairs at 2.67 Å, none at 4.97 Å, none at 6.02 Å and all at 6.99 Å", "energy_meV_per_magnetic_atom": -24}, {"order": "spins opposed in all of the Fe–Fe pairs at 2.67 Å, all at 4.97 Å, all at 6.02 Å and half at 6.99 Å", "energy_meV_per_magnetic_atom": -23}, {"order": "no moments", "energy_meV_per_magnetic_atom": 0}]}, "ground_state": {"method": "r²SCAN+rVV10", "program": "dft", "energy_above_hull_meV_per_atom": 457}, "notes_on_the_results": {"notes": ["By their coarse meshes of k-points, the list's energies can be several meV off.", "Some of its opposed spins lie within one molecule or ion, so they may only be paired there, with no long-range order.", "Its volume ends 6% smaller than in the measured structure from which it began. The calculation leaves out thermal and zero-point expansion.", "Spins are opposed in all of the Fe–Fe pairs at 2.67 Å. The spins form alternating (101) layers, 2.6 Å apart.", "This is the lowest state found from 21 collinear starts. The list's distances and energies, per Fe, are from rougher runs with fewer k-points, on one structure close to the final one. With the two compared states relaxed and with the full k-points, this state lies 283 meV per Fe below parallel spins."]}}